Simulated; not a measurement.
{"formula": "Sc5Zr4", "space_group": "I4/mmm", "property": "orbital make-up of the electronic states", "method": {"name": "r²SCAN, with Löwdin's projections of the states", "program": "our DFT code", "known_error": "In our tests on 61 crystals, our DFT code and VASP agreed within 0.05 eV on a centre and 1 point on a share nine times in ten, but another choice of orbitals often changes a share by 10 to 60% of itself, and typically moves a centre by 0.1 eV, or by 0.3 for an early metal's d and 0.7 for a metal's p."}, "notes": ["Our DFT code projects the states on free atoms' orbitals, made orthogonal by Löwdin's method, and our own script averages over energy, so counts and shares are approximate.", "A shell's centre is the mean energy of the middle 80% of its filled states, over all its element's atoms, and its marks are the means around their 10% and 90% points. Its count includes its share of the bonds, so a formally empty shell has one too.", "Energies are from the Fermi level, and states are counted down to −17 eV. A shell may have gaps between its marks, so its centre is a mean and needn't be a level. Weight in a distant band can pull a mark far out, and the centre too.", "Densities of states are of both spins, and are converged to about 5%, except beside narrow peaks and in dips. Those at the Fermi level are averaged over about 0.1 eV, so beside a steep edge they take in its tail.", "The rest of the states lies in shells that aren't named, such as most elements' outer s, or in no orbital, as between the atoms. Most metals' empty p shells aren't projected on, so their neighbours' counts and shares take in part of that weight.", "The d shell of Sc is wide enough to take in part of the neighbours' states, so its weight in the filled states and at the Fermi level can be too high.", "The remaining notes are on the crystal's structure and ground state.", "r²SCAN can give a metal moments that are too large, or that the real one lacks, and can choose the wrong order."], "structure": {"cell": {"a": 9.748, "c": 4.585}, "sites": [["Sc", "2a", 0, 0, 0], ["Sc", "8h", 0.3297, 0.3297, 0], ["Zr", "8i", 0.3403, 0, 0]], "relaxed_in": "r²SCAN", "starting_structure": "a calculated one from the Alexandria database"}, "values": {"filled_shells": {"Sc 3d": {"electrons_per_atom": 1.8, "centre_eV": -1.02, "lower_mark_eV": -2.3, "upper_mark_eV": -0.2}, "Zr 4d": {"electrons_per_atom": 3.2, "centre_eV": -1.27, "lower_mark_eV": -2.4, "upper_mark_eV": -0.3}}, "states_at_the_fermi_level_per_eV_per_atom": 1.27, "mean_states_per_eV_per_atom_in_ranges_from_the_fermi_level": {"−1.5 to 0 eV": 1.23, "−0.3 to 0 eV": 1.19, "0 to 0.3 eV": 1.53, "0 to 1.5 eV": 1.49}, "shares_at_the_fermi_level_percent": {"Sc 3d": 46, "Zr 4d": 37, "the rest": 17}, "states_at_the_fermi_level_per_eV_per_atom_of_its_element": {"Sc 3d": 1.05, "Zr 4d": 1.05}}, "ground_state": {"method": "r²SCAN", "program": "our DFT code", "energy_above_hull_meV_per_atom": 79, "magnetic_order": "antiferromagnetic"}, "notes_on_the_results": {"notes": ["Within 1.5 eV of the Fermi level the density of states, per eV and atom and averaged over about 0.1 eV, is highest (1.64) at +0.60 eV. Within 1.5 eV of the Fermi level it is lowest (1.00) at the lower end of that range.", "The remaining notes are on the crystal's structure and ground state.", "Another structure of this formula, one from Alexandria in space group I4/mmm too but with its atoms arranged differently, lies 11 meV per atom below the crystal."]}, "run_times": {"this_property": ["Our DFT code, r²SCAN single point with density of states, 2 runs (18 atoms, 128 k-points, 686-point k-mesh for the density of states, spin-polarised): 1.7 to 2.0 min each on 16 vCPUs (Intel Xeon)."]}}